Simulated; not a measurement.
{"series": "Guests making the same hops into vacancies of amorphous TaN, in which only the guest changes", "guest": "Si", "host": "amorphous TaN", "what": "One Si atom on a site of Ta, hopping into a vacancy of that site's element beside it. A real glass needn't diffuse by vacancies, which can close up, above all when it's warm.", "method": "Plane-wave PAW DFT in our DFT code, in neutral cells at the host's own lattice, with a Gaussian smearing of 0.1 eV and no vibrational terms. r²SCAN relaxed the atoms to about 0.025 eV/Å, and ran climbing-image elastic bands to 0.06, at the one k-point (¼, ¼, ¼) and without the program's default test that a top has only one unstable direction. Its energies are single points with a search for lower electronic states, on a shifted 2×2×2 mesh, with a smooth cutoff centred on 510 eV, and are extrapolated to no smearing. PBEsol and RPBE have the same structures, scaled to the host's volume in that functional, with no relaxation or search of their own, so a very low barrier can come out negative. They start from r²SCAN's state, or for a foreign guest from V to Ni afresh, with a moment on it.", "search": "The learned potential PET-MAD-S 1.6 tried 24 random vacancies, each with up to three of its nearest like atoms. 23 stayed open at both ends of a hop with a barrier, and each took its easiest such hop. r²SCAN ran 12 of them for the host's own atom, and these are among those that it confirmed. So they aren't a fair sample of all its sites, and probably favour that atom over a guest. A guest starts from that atom's band. The potential also relaxed three bowed paths for it, and r²SCAN ran the lowest that went another way, if that was about as low. Other neighbours' hops, and the vacancy's way back round the guest, weren't tried.", "definitions": "The substitution energy is that of exchanging a host atom for the guest, with both elements as reservoirs. It and the binding count from any lower state to which the host relaxed once its atom was put back (host_settled_by_eV). A vacancy's formation energy is against its own element too. The binding is positive where the guest makes the vacancy cheaper to form. The barrier is the path's top over its start. The activation over the host's own atom is the guest's barrier, less that atom's on the same hop and less the binding. An element's reference is its crystal, relaxed in each functional: diamond-type Si; body-centred cubic Ta. A rate is (kT/h) exp(−barrier/kT), with that prefactor assumed, for a guest that is already at the start. It ignores the hop back, and so is no rate of diffusion. Neighbours lie within 0.45 Å of the sum of the two covalent radii. Charges and volumes are Bader's, and are null where the program warned of unstable basins at or beside the guest, and for Be, whose charges proved erratic. Moments are Hirshfeld's, and in a host that is otherwise no magnet a small one on the cell alone may be an artefact. atoms_near lists those within 3.6 Å of the guest, by their x, y and z from it in Å. band is at the one k-point, and gives each image's distance of the guest from its start in Å, and its energy in eV. Of the other bands, an unfinished one was usually stopped as too high, so its top is no saddle, and one to no well ends under 0.05 eV below its top. band's_warnings are the program's own codes. estimated_change_at_a_relaxed_volume_eV comes from the pressures and the bulk modulus, and isn't included in any value.", "lab_check": "This sort of host hasn't been checked. In metallic glasses, changes between guests in the main method's mean activation over the host's own atom missed those in measured activation energies of diffusion by 105% of their size.", "known_errors": "Sites differ, and one guest's barriers in one host scatter by a median 60% of their mean. A missed path leaves a barrier too high. Twice as many bowed paths from another seed moved 48 barriers by a mean of 0.000 eV (0.0% of their mean size). Going from the one k-point to the mesh moved 1309 barriers of voids and vacancies by a mean of 0.05 eV (5% of their mean size), and a 3×3×3 mesh then moved 16 voids' barriers by a mean of 0.02 eV (1% of their mean size). VASP's r²SCAN, on the same structures, differed from 23 barriers by a mean of 0.005 eV (0.5% of their mean size). The test of a top's order left 13 voids' barriers unchanged, 12 of them in metallic glasses. Three more, in trial cells of nitrides, gave no comparison, as the repeat found a lower start. No larger cell was tried.", "the_host": {"cells": "3 periodic cells with no surface, chosen from four or five for a low energy and no strong Bragg peak, though so small a cell can be partly ordered or demixed. Learned potentials quenched them from the melt (NEP89, under 1 GPa, at about 600 K/ps; PET-MAD-S 1.6 at about 300 K/ps), with springs to keep hot anions from pairing. The learned PET-MAD-S 1.6 annealed each briefly and kept whichever of 430 or more local disturbances, swaps of unlike atoms among them, lowered it, and r²SCAN relaxed it to about zero stress. Such a glass can still settle further, and a deposited film can be more porous, less pure or crystalline.", "atoms_in_a_cell": {"N": 56, "Ta": 56}, "in_r²SCAN_without_spin": {"density_g_cm3": 13.41, "one_cell's_rough_bulk_modulus_GPa": 250, "states_at_the_Fermi_level_per_eV_and_atom": 0.26, "mean_Bader_charges_e": {"N": -1.7, "Ta": 1.7}}}, "over_the_hops": {"on_Ta_sites": {"substitution_energy_eV": {"count": 4, "mean": {"r²SCAN": 1.81, "PBEsol": 1.81, "RPBE": 1.58}, "r²SCAN's_range": [1.38, 2.56], "r²SCAN's_standard_error": 0.26, "methods'_agreement_beyond_0.05_eV": {"on_each_member's_sign": {"agree": 4, "disagree": 0}, "on_each_pair's_order": {"agree": 5, "disagree": 1}}}, "activation_over_the_host's_own_atom_eV": {"count": 2, "mean": {"r²SCAN": -1.29, "PBEsol": -1.44, "RPBE": -1.19}, "r²SCAN's_range": [-1.35, -1.23], "r²SCAN's_standard_error": 0.06, "methods'_agreement_beyond_0.05_eV": {"on_each_member's_sign": {"agree": 2, "disagree": 0}, "on_each_pair's_order": {"agree": 0, "disagree": 1}}}}}, "hops": [{"hop": 1, "cell": 1, "between_sites_of": "Ta", "left_the_site": "With no vacancy beside it, the guest slid 1.1 Å off the site.", "no_binding": "The guest's places with and without the vacancy are 1.0 Å apart, so the difference between two sites might count as binding.", "substitution_energy_eV": {"r²SCAN": 2.56, "PBEsol": 2.5, "RPBE": 2.22}, "barrier_of_the_host's_own_atom_eV": {"r²SCAN": 1.26, "PBEsol": 1.33, "RPBE": 1.25}, "vacancy's_formation_energy_with_no_guest_eV": {"r²SCAN": 1.42, "PBEsol": 1.67, "RPBE": 1.04}, "in_r²SCAN": {"with_no_vacancy": {"distance_from_the_site_Å": 1.1, "neighbours": {"N": {"count": 2, "shortest_Å": 1.76, "mean_Å": 1.76}, "Ta": {"count": 7, "shortest_Å": 2.5, "mean_Å": 2.86}}, "charge_e": 1.21, "volume_Å³": 10.7, "moment_μB": 0.0}, "at_the_start": {"neighbours": {"N": {"count": 3, "shortest_Å": 1.8, "mean_Å": 1.85}, "Ta": {"count": 5, "shortest_Å": 2.86, "mean_Å": 3.01}}, "charge_e": 2.07, "volume_Å³": 7.9, "moment_μB": 0.0}, "at_the_top": {"neighbours": {"N": {"count": 3, "shortest_Å": 1.73, "mean_Å": 1.78}, "Ta": {"count": 3, "shortest_Å": 2.69, "mean_Å": 3.0}}, "charge_e": 2.64, "volume_Å³": 7.1, "moment_μB": 0.0, "atoms_near": "N -1.03 -0.88 -1.08; N -0.86 1.13 1.02; N 1.70 0.63 0.36; N 1.42 -2.07 -0.49; Ta 0.65 2.58 0.36; N -1.23 -1.84 1.69; Ta -2.27 -0.04 2.13; Ta -0.03 -2.56 -1.91; N 2.07 0.88 -2.49; Ta 0.38 -3.16 1.13; Ta -2.53 -2.32 -0.04; Ta 3.06 -1.43 0.68; Ta 2.58 -1.17 -2.15; N 1.85 -2.06 2.30"}, "moving_most_across_the_top": "the guest", "at_the_end": {"neighbours": {"N": {"count": 3, "shortest_Å": 1.78, "mean_Å": 1.81}, "Ta": {"count": 3, "shortest_Å": 2.77, "mean_Å": 2.94}}, "charge_e": 1.88, "volume_Å³": 12.5, "moment_μB": 0.0}, "jump_Å": 2.57, "neighbours_left_behind": 6, "other_atoms_that_moved_over_1_Å": ["N 1.1"], "band": [[0.0, 0.0], [0.5, 0.32], [1.1, -0.21], [0.9, 0.29], [1.0, -1.04], [1.2, -0.21], [2.2, -0.88], [2.6, -0.82], [2.1, -0.84], [2.1, -0.98], [2.6, -0.9]], "band's_warnings": ["neb_end_point"], "other_bands'_tops_eV": ["0.32"], "moved_with_spin": false, "rise_in_the_cell's_pressure_from_start_to_top_GPa": -0.13, "estimated_change_at_a_relaxed_volume_eV": {"barrier": 0.0}}}, {"hop": 2, "cell": 2, "between_sites_of": "Ta", "substitution_energy_eV": {"r²SCAN": 1.68, "PBEsol": 1.72, "RPBE": 1.55}, "activation_over_the_host's_own_atom_eV": {"r²SCAN": -1.23, "PBEsol": -1.52, "RPBE": -1.15}, "barrier_of_the_host's_own_atom_eV": {"r²SCAN": 1.63, "RPBE": 1.68}, "vacancy's_formation_energy_with_no_guest_eV": {"r²SCAN": 2.39, "PBEsol": 2.97, "RPBE": 1.88}, "in_r²SCAN": {"with_no_vacancy": {"distance_from_the_site_Å": 0.3, "neighbours": {"N": {"count": 4, "shortest_Å": 1.73, "mean_Å": 1.76}, "Ta": {"count": 7, "shortest_Å": 2.81, "mean_Å": 3.1}}, "charge_e": 3.14, "volume_Å³": 3.3, "moment_μB": 0.0}, "at_the_start": {"neighbours": {"N": {"count": 4, "shortest_Å": 1.73, "mean_Å": 1.78}, "Ta": {"count": 4, "shortest_Å": 3.09, "mean_Å": 3.17}}, "charge_e": 3.12, "volume_Å³": 3.8, "moment_μB": 0.0, "atoms_near": "N 1.29 -0.45 -1.07; N -1.38 1.07 -0.19; N -0.89 -1.57 0.20; N 1.24 0.64 1.18; N -0.78 0.50 2.66; N 2.03 -1.90 1.05; Ta 3.07 -0.20 0.29; Ta -0.53 -2.55 -1.74; Ta 1.45 -0.80 2.75; Ta 0.40 2.23 2.30; Ta 0.44 -3.07 1.08; Ta -1.70 -1.40 2.45; Ta -1.17 3.15 0.01; N 0.61 2.28 -2.46; Ta -2.61 1.40 1.77; N 0.81 3.38 0.50"}, "at_the_top": {"neighbours": {"N": {"count": 4, "shortest_Å": 1.76, "mean_Å": 1.83}, "Ta": {"count": 2, "shortest_Å": 2.95, "mean_Å": 3.02}}, "charge_e": 3.07, "volume_Å³": 4.0, "moment_μB": 0.0}, "moving_most_across_the_top": "the guest", "at_the_end": {"neighbours": {"N": {"count": 4, "shortest_Å": 1.72, "mean_Å": 1.76}, "Ta": {"count": 3, "shortest_Å": 2.88, "mean_Å": 3.08}}, "charge_e": 3.14, "volume_Å³": 3.6, "moment_μB": 0.0}, "jump_Å": 1.89, "neighbours_left_behind": 5, "other_atoms_that_moved_over_1_Å": ["N 1.0"], "band": [[0.0, 0.0], [0.1, 0.17], [0.2, 0.53], [0.4], [0.8, 0.29], [1.0, -0.12], [1.1, 0.06], [1.3, 0.02], [1.5, 0.43], [1.8, 0.34], [1.9, -0.11]], "band's_warnings": ["neb_end_point"], "moved_with_spin": false, "estimated_change_at_a_relaxed_volume_eV": {"barrier": -0.01}}}, {"hop": 3, "cell": 2, "between_sites_of": "Ta", "no_binding": "The guest's places with and without the vacancy are 1.2 Å apart, so the difference between two sites might count as binding.", "doubts": ["Some of these results are doubtful; see the notes after them."], "substitution_energy_eV": {"r²SCAN": 1.63, "PBEsol": 1.81, "RPBE": 1.35}, "barrier_of_the_host's_own_atom_eV": {"r²SCAN": 1.21, "PBEsol": 1.28, "RPBE": 1.1}, "vacancy's_formation_energy_with_no_guest_eV": {"r²SCAN": 2.35, "PBEsol": 2.76, "RPBE": 1.87}, "in_r²SCAN": {"with_no_vacancy": {"distance_from_the_site_Å": 0.8, "neighbours": {"N": {"count": 3, "shortest_Å": 1.74, "mean_Å": 1.8}, "Ta": {"count": 6, "shortest_Å": 2.68, "mean_Å": 2.97}}, "charge_e": 2.1, "volume_Å³": 7.6, "moment_μB": 0.0}, "at_the_start": {"neighbours": {"N": {"count": 3, "shortest_Å": 1.69, "mean_Å": 1.72}, "Ta": {"count": 4, "shortest_Å": 2.81, "mean_Å": 2.88}}, "charge_e": 2.61, "volume_Å³": 6.2, "moment_μB": 0.0, "atoms_near": "N 0.81 1.48 0.06; N 0.07 -1.44 -0.93; N -1.59 0.70 0.27; Ta 1.87 -2.09 0.25; Ta -0.80 2.68 -0.52; N 0.33 -2.28 1.72; Ta -1.13 -2.66 0.34; Ta 2.48 0.48 1.50; N 2.92 -0.43 -0.48; N -0.98 -0.10 -3.07; N -1.31 0.15 2.99; N 1.42 -0.39 3.01; Ta -2.19 1.84 2.01; Ta -3.49 -0.23 0.34"}, "at_the_top": {"neighbours": {"N": {"count": 3, "shortest_Å": 1.67, "mean_Å": 1.7}, "Ta": {"count": 4, "shortest_Å": 2.74, "mean_Å": 2.99}}, "charge_e": 2.89, "volume_Å³": 5.4, "moment_μB": 0.0, "atoms_near": "N 0.90 1.37 0.34; N 0.24 -1.52 -0.70; N -1.54 0.63 0.45; Ta -0.68 2.63 -0.29; N -0.83 -0.20 -2.82; Ta -0.98 -2.73 0.59; Ta 2.05 -2.20 0.50; N 3.02 -0.53 -0.22; N 0.49 -2.37 1.95; Ta 2.67 0.39 1.78; N -1.15 0.05 3.20; Ta -3.38 -0.34 0.58; Ta -2.05 1.74 2.25; Ta -0.61 -2.20 -2.68"}, "moving_most_across_the_top": "the guest", "at_the_end": {"neighbours": {"N": {"count": 3, "shortest_Å": 1.78, "mean_Å": 1.81}, "Ta": {"count": 5, "shortest_Å": 2.71, "mean_Å": 3.03}}, "charge_e": 2.05, "volume_Å³": 8.4, "moment_μB": 0.0}, "jump_Å": 1.78, "neighbours_left_behind": 4, "other_atoms_that_moved_over_1_Å": [], "band": [[0.0, 0.0], [0.3, 0.05], [0.9, -0.33], [1.1, -0.76], [1.1, -0.97], [1.2, -1.18], [1.4, -0.37], [1.8, -0.47], [1.8, -0.41], [1.8, -0.64]], "band's_warnings": ["neb_end_point"], "moved_with_spin": false, "rise_in_the_cell's_pressure_from_start_to_top_GPa": 0.27, "estimated_change_at_a_relaxed_volume_eV": {"barrier": 0.0}}, "notes_on_the_results": {"doubts": ["Between its ends the band dips 0.5 eV below both, so the barrier isn't that of leaving the lowest state on the way."]}}, {"hop": 4, "cell": 3, "between_sites_of": "Ta", "substitution_energy_eV": {"r²SCAN": 1.38, "PBEsol": 1.21, "RPBE": 1.19}, "activation_over_the_host's_own_atom_eV": {"r²SCAN": -1.35, "PBEsol": -1.36, "RPBE": -1.23}, "barrier_of_the_host's_own_atom_eV": {"r²SCAN": 2.21, "PBEsol": 2.28, "RPBE": 2.02}, "vacancy's_formation_energy_with_no_guest_eV": {"PBEsol": 2.16, "RPBE": 1.32}, "in_r²SCAN": {"with_no_vacancy": {"distance_from_the_site_Å": 0.6, "neighbours": {"N": {"count": 3, "shortest_Å": 1.79, "mean_Å": 1.83}, "Ta": {"count": 8, "shortest_Å": 2.62, "mean_Å": 2.89}}, "charge_e": 1.58, "volume_Å³": 9.9, "moment_μB": 0.0}, "at_the_start": {"neighbours": {"N": {"count": 2, "shortest_Å": 1.82, "mean_Å": 1.85}, "Ta": {"count": 7, "shortest_Å": 2.85, "mean_Å": 2.99}}, "charge_e": 0.98, "volume_Å³": 15.5, "moment_μB": 0.0}, "at_the_top": {"neighbours": {"N": {"count": 2, "shortest_Å": 1.75, "mean_Å": 1.78}, "Ta": {"count": 3, "shortest_Å": 2.78, "mean_Å": 2.92}}, "charge_e": 1.65, "volume_Å³": 12.8, "moment_μB": 0.0, "atoms_near": "N -0.86 -0.44 -1.46; N -1.21 -0.59 1.22; N 0.55 1.85 1.83; N -1.34 2.38 -0.21; Ta 0.19 -0.02 2.77; Ta -2.46 -1.28 -0.46; N 2.61 1.73 -0.53; Ta 2.50 1.28 1.49; N 1.83 -1.05 -2.49; N 0.92 -1.88 2.54; Ta 3.14 -0.27 -0.98; Ta -0.97 1.06 -2.99; N 0.27 2.46 -2.34; N 3.21 -0.60 1.05; Ta -0.67 -1.88 -2.97"}, "moving_most_across_the_top": "the guest", "jump_Å": 3.42, "neighbours_left_behind": 8, "other_atoms_that_moved_over_1_Å": [], "band": [[0.0, 0.0], [0.4, 0.79], [1.0, 0.97], [1.3, 0.85], [1.9, 1.15], [2.4, 0.53], [2.5, 0.46], [2.7, 0.41], [3.0, 0.26], [3.3, 0.69], [3.4, 0.87]], "band's_warnings": ["neb_end_point"], "other_bands'_tops_eV": ["1.38"], "moved_with_spin": false, "rise_in_the_cell's_pressure_from_start_to_top_GPa": -0.6, "estimated_change_at_a_relaxed_volume_eV": {"barrier": 0.0}}}], "run_times": ["r²SCAN relaxations and elastic bands in our DFT code, for a hop into a vacancy, 4 runs (111 atoms): 43 to 79 s each on one H200.", "searches for lower electronic states, and single points in r²SCAN, PBEsol and RPBE, in our DFT code, 9 runs (111 to 112 atoms): 43 to 142 s each on one H200.", "a search for paths on the learned potential PET-MAD-S 1.6, 4 runs (111 atoms): 717 to 1,646 s each on 4 vCPUs (AMD EPYC).", "r²SCAN relaxations and elastic bands in our DFT code, for a hop into a vacancy, 4 runs (111 atoms): 1,088 to 3,749 s each on 16 vCPUs (AMD EPYC).", "r²SCAN relaxations in our DFT code, of a guest on the host's site, 4 runs (112 atoms): 305 to 519 s each on 8 vCPUs (AMD EPYC).", "searches for lower electronic states, and single points in r²SCAN, PBEsol and RPBE, in our DFT code, 4 runs (112 atoms): 1,556 to 1,750 s each on 16 vCPUs (AMD EPYC).", "r²SCAN relaxation of an element's crystal in our DFT code, 2 runs (1 to 2 atoms): 6 to 11 s each on 8 vCPUs (AMD EPYC).", "PBEsol relaxation of an element's crystal in our DFT code, 2 runs (1 to 2 atoms): 5 to 8 s each on 8 vCPUs (AMD EPYC).", "RPBE relaxation of an element's crystal in our DFT code, 2 runs (1 to 2 atoms): 6 to 9 s each on 8 vCPUs (AMD EPYC).", "searches for lower electronic states, and single points in r²SCAN, PBEsol and RPBE, in our DFT code, 2 runs (112 atoms): 44 s each on one H100."]}